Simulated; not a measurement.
{"material": "amorphous Be₀.₉Si₀.₁O₁.₁ on Si", "family": "amorphous insulators on silicon, germanium and other cubic channels", "design": {"channel": "Si", "host": "Be", "guest": "Si", "share": 0.1, "nitrogen": 0}, "what": "one cell of amorphous Be₀.₉Si₀.₁O₁.₁", "formula": "Be62O76Si7", "method": "Quenched from the melt with the learned potential PET-MAD, which also gave the vibrations, and relaxed with its cell in r²SCAN (our DFT code). The gap with vibrations is from one snapshot, so its difference from the gap at rest is noisy. A gap is at Γ. It passes over one filled level for every 20 anions, and up to as many empty ones that are spread over fewer than ten atoms. The optical permittivity is from r²SCAN in VASP.", "check_against_measurements": {"summary": "This method failed its check, against internal photoemission from one group on 12 channels and photoemission from seven groups on silicon. Between channels, a change in the insulator's conduction edge over the channel's valence edge was 0.68 eV off (root mean square), where 0.5 was allowed and predicting no change gives 0.70. A change of insulator was 0.69 eV off for electrons, against 0.64, and 0.87 for holes, against 0.92. Without silica, both were about twice as far off as predicting no change. Against internal photoemission, the conduction edges of insulators other than silica lay 0.5 eV too low on silicon, on average, and 0.5 eV too high on germanium. Barriers for holes were 0.7 eV too high on average, and Al₂O₃'s and HfO₂'s on silicon 0.9 to 2.3 eV too high. Nine of the alloy channels weren't compared, SiGe among them. The channel's gap, which the barrier for electrons subtracts, is unchecked, as are the density, the permittivity and the bonds.", "properties": {}}, "caveats": ["By our own rule, a cell is partly crystallised if its cations' strongest Bragg peak is over half a perfect crystal's. Glassy ones have 0.15 to 0.4 of it, and some lie between.", "The hybrid's gaps of these glasses can miss those of real films by about 2 eV either way. Silica's is 9.9 eV against a measured 8.9 (Afanas'ev and Stesmans, 2000)."], "quench_ps": 14.7, "partly_crystallised": false, "density_g_cm3": 2.28, "optical_permittivity_zz": 2.5, "gap_ev": {"r2scan": 5.384, "hse06": 6.49, "dielectric_dependent_pbe0": 8.738, "dielectric_dependent_pbe0_with_vibrations": 8.159}, "cations": {"Be": {"anions_around": 3.484, "median_bond_angstrom": 1.597}, "Si": {"anions_around": 4.0, "median_bond_angstrom": 1.633}}, "largest_force_left_ev_angstrom": 0.03, "structure_from_learned_potential": {"lattice_angstrom": [[11.26, 0.0, 0.0], [0.0, 11.26, 0.0], [0.0, 0.0, 11.26]], "sites_fractional": [["O", 0.2066, 0.2816, 0.4089], ["O", 0.0337, 0.7417, 0.1696], ["Be", 0.4791, 0.2822, 0.4397], ["O", 0.737, 0.5447, 0.4191], ["O", 0.1705, 0.1089, 0.1564], ["O", 0.9476, 0.14, 0.086], ["Be", 0.0261, 0.7658, 0.4935], ["Be", 0.4217, 0.912, 0.4931], ["Be", 0.6856, 0.1837, 0.3234], ["Be", 0.6876, 0.0403, 0.9788], ["Be", 0.4583, 0.4541, 0.6041], ["O", 0.7038, 0.5148, 0.9937], ["O", 0.7501, 0.2702, 0.017], ["O", 0.5612, 0.3681, 0.1332], ["Si", 0.4086, 0.2346, 0.6732], ["Be", 0.0269, 0.1038, 0.2028], ["O", 0.3543, 0.6595, 0.8779], ["O", 0.3975, 0.3979, 0.4884], ["Be", 0.64, 0.8124, 0.7847], ["Be", 0.1046, 0.5582, 0.51], ["O", 0.8696, 0.0263, 0.6421], ["O", 0.7217, 0.8901, 0.6935], ["O", 0.7876, 0.4489, 0.1791], ["Be", 0.7718, 0.7101, 0.2416], ["Be", 0.6592, 0.2871, 0.6889], ["O", 0.5296, 0.6703, 0.034], ["O", 0.8139, 0.6824, 0.1194], ["O", 0.1403, 0.6924, 0.5374], ["O", 0.582, 0.7423, 0.6652], ["Be", 0.4673, 0.1385, 0.2636], ["Be", 0.9369, 0.4228, 0.5009], ["O", 0.6186, 0.3003, 0.3798], ["Be", 0.8515, 0.9022, 0.8968], ["O", 0.2779, 0.2887, 0.6495], ["O", 0.7991, 0.2266, 0.2442], ["O", 0.6688, 0.1278, 0.6582], ["Be", 0.6345, 0.8514, 0.5884], ["O", 0.1308, 0.5278, 0.1175], ["O", 0.5118, 0.8699, 0.8216], ["Si", 0.0177, 0.7265, 0.8318], ["O", 0.1515, 0.7678, 0.8146], ["Be", 0.4196, 0.2225, 0.906], ["Si", 0.2278, 0.2064, 0.0688], ["O", 0.3661, 0.5066, 0.0742], ["Be", 0.7392, 0.303, 0.4609], ["Be", 0.871, 0.6513, 0.6553], ["O", 0.288, 0.4695, 0.2975], ["O", 0.5584, 0.5384, 0.5772], ["Si", 0.0679, 0.8574, 0.2427], ["O", 0.3549, 0.7274, 0.6601], ["O", 0.2391, 0.7179, 0.0431], ["Be", 0.1859, 0.9317, 0.4274], ["Be", 0.6145, 0.6077, 0.6833], ["Be", 0.139, 0.1692, 0.3817], ["O", 0.285, 0.8715, 0.5039], ["Be", 0.7505, 0.0247, 0.7347], ["O", 0.356, 0.1625, 0.0189], ["O", 0.421, 0.2603, 0.308], ["Be", 0.8623, 0.5962, 0.3988], ["Be", 0.6331, 0.0115, 0.1637], ["O", 0.1282, 0.4283, 0.7895], ["O", 0.4516, 0.3552, 0.9186], ["O", 0.0138, 0.1657, 0.3284], ["O", 0.4711, 0.8575, 0.3793], ["O", 0.716, 0.3631, 0.5789], ["Be", 0.4656, 0.4068, 0.0458], ["O", 0.0735, 0.8518, 0.3932], ["Be", 0.8102, 0.7911, 0.4567], ["Be", 0.2453, 0.7343, 0.9042], ["O", 0.8569, 0.7251, 0.348], ["Be", 0.8236, 0.3615, 0.2695], ["Be", 0.11, 0.6584, 0.0758], ["Be", 0.6259, 0.5735, 0.3436], ["Be", 0.8883, 0.2051, 0.3609], ["O", 0.9785, 0.5493, 0.456], ["O", 0.4176, 0.1525, 0.7884], ["O", 0.3642, 0.914, 0.0174], ["Be", 0.3652, 0.621, 0.7534], ["O", 0.779, 0.1589, 0.4472], ["O", 0.247, 0.322, 0.1552], ["Si", 0.2518, 0.4723, 0.1573], ["Be", 0.0242, 0.4819, 0.7169], ["Be", 0.6123, 0.8287, 0.3425], ["O", 0.5957, 0.1009, 0.2647], ["Be", 0.3934, 0.5067, 0.3863], ["Be", 0.2977, 0.8257, 0.1085], ["Be", 0.0772, 0.3389, 0.873], ["O", 0.8976, 0.8805, 0.0199], ["Be", 0.7873, 0.1036, 0.5701], ["O", 0.9013, 0.7737, 0.5665], ["Be", 0.4782, 0.435, 0.806], ["O", 0.5147, 0.5026, 0.3209], ["Be", 0.4693, 0.8184, 0.702], ["Be", 0.4777, 0.9194, 0.9389], ["Be", 0.804, 0.4151, 0.6822], ["Be", 0.8064, 0.1816, 0.1101], ["Be", 0.6912, 0.383, 0.0788], ["O", 0.4063, 0.7696, 0.1998], ["O", 0.9813, 0.6185, 0.7345], ["O", 0.365, 0.4902, 0.7161], ["Be", 0.8658, 0.8876, 0.6691], ["O", 0.9377, 0.4105, 0.6373], ["Be", 0.5492, 0.0747, 0.6076], ["O", 0.9225, 0.8335, 0.7942], ["O", 0.7005, 0.7314, 0.8797], ["O", 0.002, 0.6758, 0.9663], ["O", 0.2078, 0.8881, 0.2114], ["O", 0.392, 0.0299, 0.213], ["O", 0.349, 0.6576, 0.4282], ["Be", 0.8898, 0.989, 0.1011], ["Be", 0.4128, 0.0363, 0.0647], ["Be", 0.4592, 0.9042, 0.2405], ["O", 0.7666, 0.0122, 0.8726], ["Be", 0.3812, 0.6347, 0.0103], ["Be", 0.8095, 0.3056, 0.8984], ["Si", 0.2813, 0.7282, 0.5375], ["O", 0.5622, 0.5544, 0.8163], ["Be", 0.9248, 0.7504, 0.0648], ["Be", 0.4013, 0.7426, 0.3333], ["O", 0.4633, 0.1731, 0.5501], ["O", 0.7547, 0.0433, 0.1035], ["O", 0.7469, 0.3373, 0.784], ["Be", 0.2907, 0.3211, 0.3073], ["O", 0.1796, 0.4653, 0.567], ["Be", 0.6865, 0.5024, 0.5438], ["O", 0.5143, 0.3381, 0.6948], ["O", 0.9798, 0.9669, 0.2133], ["O", 0.7613, 0.5707, 0.657], ["O", 0.6891, 0.8467, 0.4579], ["O", 0.9481, 0.3042, 0.9006], ["O", 0.8715, 0.3496, 0.402], ["Be", 0.998, 0.216, 0.9889], ["O", 0.2119, 0.0503, 0.376], ["Be", 0.2348, 0.4237, 0.6961], ["O", 0.6327, 0.6957, 0.2741], ["Be", 0.7879, 0.5536, 0.0951], ["Si", 0.6268, 0.6213, 0.9312], ["O", 0.5071, 0.9413, 0.5936], ["O", 0.5941, 0.8834, 0.2011], ["O", 0.5523, 0.0229, 0.0131], ["O", 0.1368, 0.2419, 0.964], ["Be", 0.5476, 0.7417, 0.1576], ["Be", 0.5414, 0.3728, 0.2709], ["Be", 0.2547, 0.353, 0.5172], ["Be", 0.2487, 0.0229, 0.2415]]}, "structure_after_r2scan": {"lattice_angstrom": [[11.082, 0.146, 0.003], [0.146, 11.47, 0.143], [0.003, 0.143, 11.298]], "sites_fractional": [["O", 0.205, 0.2786, 0.4122], ["O", 0.0367, 0.7484, 0.1721], ["Be", 0.4778, 0.2841, 0.4376], ["O", 0.7359, 0.546, 0.4185], ["O", 0.1763, 0.1082, 0.1589], ["O", 0.9509, 0.1404, 0.0842], ["Be", 0.0242, 0.7683, 0.4941], ["Be", 0.4202, 0.9143, 0.4897], ["Be", 0.6907, 0.195, 0.328], ["Be", 0.682, 0.0346, 0.9809], ["Be", 0.4571, 0.452, 0.6024], ["O", 0.716, 0.5171, 0.9912], ["O", 0.7555, 0.2795, 0.0188], ["O", 0.5673, 0.3755, 0.1335], ["Si", 0.4104, 0.2357, 0.6747], ["Be", 0.031, 0.1038, 0.2032], ["O", 0.3482, 0.6498, 0.875], ["O", 0.3971, 0.3991, 0.4859], ["Be", 0.6302, 0.8112, 0.7836], ["Be", 0.1042, 0.5585, 0.5056], ["O", 0.8674, 0.0183, 0.6405], ["O", 0.7114, 0.8915, 0.6965], ["O", 0.7944, 0.4547, 0.1802], ["Be", 0.7676, 0.7175, 0.2377], ["Be", 0.6607, 0.2882, 0.6871], ["O", 0.524, 0.6507, 0.032], ["O", 0.8148, 0.6865, 0.1185], ["O", 0.1361, 0.6897, 0.5352], ["O", 0.5739, 0.7417, 0.665], ["Be", 0.4698, 0.138, 0.2664], ["Be", 0.941, 0.4243, 0.5003], ["O", 0.6212, 0.3094, 0.3788], ["Be", 0.8553, 0.9092, 0.8965], ["O", 0.2765, 0.2886, 0.6494], ["O", 0.8046, 0.2329, 0.2445], ["O", 0.6704, 0.1307, 0.6562], ["Be", 0.6238, 0.8572, 0.5895], ["O", 0.1253, 0.5332, 0.1216], ["O", 0.4927, 0.8595, 0.819], ["Si", 0.0141, 0.7258, 0.8328], ["O", 0.149, 0.766, 0.8127], ["Be", 0.4263, 0.2218, 0.9094], ["Si", 0.2309, 0.208, 0.0733], ["O", 0.36, 0.4982, 0.0719], ["Be", 0.7439, 0.3096, 0.4612], ["Be", 0.8672, 0.6496, 0.6559], ["O", 0.2849, 0.4651, 0.2969], ["O", 0.5532, 0.5397, 0.5759], ["Si", 0.0709, 0.8603, 0.2442], ["O", 0.3454, 0.7101, 0.6597], ["O", 0.2438, 0.7182, 0.0438], ["Be", 0.1859, 0.932, 0.4312], ["Be", 0.6101, 0.6072, 0.6804], ["Be", 0.1451, 0.1652, 0.3839], ["O", 0.2836, 0.8668, 0.5093], ["Be", 0.7447, 0.0232, 0.7346], ["O", 0.3626, 0.1675, 0.0253], ["O", 0.4187, 0.2561, 0.3095], ["Be", 0.8613, 0.5972, 0.3942], ["Be", 0.6598, 0.0178, 0.1987], ["O", 0.1282, 0.4287, 0.7905], ["O", 0.4581, 0.352, 0.92], ["O", 0.0191, 0.162, 0.3281], ["O", 0.4655, 0.853, 0.3777], ["O", 0.7173, 0.3668, 0.5776], ["Be", 0.4668, 0.4035, 0.0449], ["O", 0.0728, 0.8553, 0.3947], ["Be", 0.8074, 0.7862, 0.4581], ["Be", 0.2429, 0.7323, 0.904], ["O", 0.8529, 0.7264, 0.3467], ["Be", 0.8328, 0.3647, 0.2686], ["Be", 0.1105, 0.6632, 0.0795], ["Be", 0.6246, 0.5751, 0.3424], ["Be", 0.8947, 0.2079, 0.3627], ["O", 0.9786, 0.5478, 0.4509], ["O", 0.4191, 0.1567, 0.7923], ["O", 0.3566, 0.9204, 0.0163], ["Be", 0.3466, 0.6061, 0.7536], ["O", 0.7841, 0.1656, 0.4498], ["O", 0.2386, 0.3215, 0.1583], ["Si", 0.2458, 0.4683, 0.1581], ["Be", 0.0205, 0.484, 0.7211], ["Be", 0.6113, 0.8277, 0.348], ["O", 0.6034, 0.1104, 0.2772], ["Be", 0.3902, 0.5047, 0.3829], ["Be", 0.3009, 0.8279, 0.1054], ["Be", 0.0802, 0.3357, 0.8713], ["O", 0.9003, 0.8873, 0.0207], ["Be", 0.7893, 0.1044, 0.571], ["O", 0.8984, 0.7704, 0.5679], ["Be", 0.4814, 0.4298, 0.8054], ["O", 0.5127, 0.5077, 0.3157], ["Be", 0.453, 0.7834, 0.7199], ["Be", 0.4656, 0.925, 0.929], ["Be", 0.8029, 0.4161, 0.6814], ["Be", 0.8084, 0.1876, 0.1102], ["Be", 0.6997, 0.3911, 0.0792], ["O", 0.416, 0.7715, 0.1943], ["O", 0.9765, 0.6187, 0.7412], ["O", 0.3616, 0.4817, 0.7169], ["Be", 0.8577, 0.884, 0.6698], ["O", 0.9384, 0.4165, 0.6378], ["Be", 0.5531, 0.0809, 0.5954], ["O", 0.9173, 0.8331, 0.7955], ["O", 0.6915, 0.7274, 0.8769], ["O", 0.0024, 0.6817, 0.9702], ["O", 0.2137, 0.8874, 0.2148], ["O", 0.4027, 0.0283, 0.212], ["O", 0.3434, 0.659, 0.4212], ["Be", 0.8937, 0.9952, 0.0987], ["Be", 0.4173, 0.0357, 0.0623], ["Be", 0.474, 0.9047, 0.2382], ["O", 0.7645, 0.0136, 0.8726], ["Be", 0.3745, 0.6249, 0.0077], ["Be", 0.8101, 0.3081, 0.8969], ["Si", 0.2784, 0.7244, 0.5337], ["O", 0.5629, 0.5484, 0.8146], ["Be", 0.9249, 0.7574, 0.0667], ["Be", 0.3975, 0.7468, 0.3295], ["O", 0.4641, 0.1815, 0.5495], ["O", 0.754, 0.0518, 0.1042], ["O", 0.7456, 0.3378, 0.7825], ["Be", 0.2887, 0.3186, 0.3098], ["O", 0.179, 0.4647, 0.5644], ["Be", 0.6847, 0.5047, 0.5428], ["O", 0.5158, 0.3371, 0.6936], ["O", 0.9819, 0.9703, 0.2125], ["O", 0.7578, 0.5707, 0.6554], ["O", 0.6842, 0.8378, 0.4636], ["O", 0.9502, 0.3001, 0.8939], ["O", 0.8782, 0.3506, 0.4023], ["Be", 0.0014, 0.2139, 0.985], ["O", 0.2206, 0.0466, 0.378], ["Be", 0.2322, 0.419, 0.6941], ["O", 0.6288, 0.6926, 0.2681], ["Be", 0.7963, 0.5588, 0.0946], ["Si", 0.6263, 0.6142, 0.9267], ["O", 0.5135, 0.9568, 0.5738], ["O", 0.6155, 0.8972, 0.2237], ["O", 0.545, 0.0202, 0.993], ["O", 0.1411, 0.242, 0.9652], ["Be", 0.5358, 0.7036, 0.1573], ["Be", 0.5505, 0.3831, 0.2692], ["Be", 0.2521, 0.3518, 0.5166], ["Be", 0.2571, 0.0197, 0.2428]]}, "run_times": ["r²SCAN and HSE06 on the channel's crystal in our DFT code (8 atoms): 26 s on 16 vCPUs (Intel Xeon).", "melt, quench and vibrations of the glass with PET-MAD, 6 runs (145 atoms): 2,583 to 5,007 s each on 4 vCPUs (AMD EPYC).", "r²SCAN relaxation of the glass in our DFT code, 6 runs (145 atoms): 66 to 202 s each on 16 vCPUs (AMD EPYC).", "levels of the glass in our DFT code, once with HSE06 and twice with dielectric-dependent PBE0, 6 runs (145 atoms): 202 to 421 s each on 16 vCPUs (AMD EPYC, Intel Xeon).", "melt and quench of the insulator on the channel with PET-MAD, 10 runs (264 atoms): 854 to 2,635 s each on 16 vCPUs (AMD EPYC, Intel Xeon).", "r²SCAN relaxation of the stack in our DFT code, 10 runs (264 atoms): 91 to 209 s each on 16 vCPUs (AMD EPYC, Intel Xeon)."]}